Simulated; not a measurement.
{"formula": "BaHfN2", "space_group": "P4/nmm", "property": "refractive index and optical absorption", "method": {"name": "r²SCAN by independent particles, moved to HSE06's gap, without excitons, local fields, phonons or spin–orbit coupling", "program": "dft", "known_error": "In our tests on 54 crystals with direct gaps over 1.2 eV, it missed the refractive index measured below the gap by 3% on average, while Abbe numbers were about a quarter too high, and absorption near the edge was often only half the measured."}, "notes": ["The onsets share the error of HSE06's gap. In our tests on 150 semiconductors to which it gave 1 to 4 eV, HSE06 missed the measured gap by 0.3 eV on average, and was up to about 1 eV too narrow in ionic ones.", "The remaining notes are on the crystal's structure and ground state.", "The gap in r²SCAN is typically 20 to 30% too narrow, by our tests."], "caution": "Some of these results are doubtful; see the notes after them.", "structure": {"origin_choice": 2, "cell": {"a": 4.132, "c": 8.394}, "sites": [["Ba", "2c", 0.25, 0.25, 0.3486], ["Hf", "2c", 0.25, 0.25, 0.9145], ["N", "2a", 0.75, 0.25, 0], ["N", "2c", 0.25, 0.25, 0.679]], "relaxed_in": "r²SCAN", "starting_structure": "a calculated one from the Materials Project"}, "values": {"refractive_index_at_long_wavelengths": 2.49, "electronic_permittivity": 6.19, "refractive_index_at_589_nm": 2.69, "refractive_index_at_589_nm_by_polarisation": {"across c": 2.67, "along c": 2.74}, "birefringence_at_long_wavelengths": 0.112, "birefringence_at_589_nm": 0.065, "abbe_number": null, "onset_of_direct_absorption_at_1_per_μm_eV": 2.33, "onset_above_band_gap_eV": 0.04, "onset_of_direct_absorption_at_10_per_μm_eV": 2.93, "direct_absorption_at_589_nm_per_μm": 0, "efficiency_of_an_ideal_solar_cell_0.5_μm_thick_by_direct_absorption_percent": 15.3}, "ground_state": {"method": "r²SCAN", "program": "dft", "energy_above_hull_meV_per_atom": 0, "magnetic_order": "none"}, "notes_on_the_results": {"notes": ["Every transition is moved up by 0.62 eV, which makes the least direct gap 2.32 eV, as in HSE06. The band gap in HSE06 is 2.28 eV, and without phonons nothing is absorbed between the two.", "The transition across r²SCAN's least direct gap, at Z, is allowed: its Kane energy 2|p|²/m is 2.2 eV, as a mean over polarisations (3.3 across c and 0.00 along c). That is summed over the 2 transitions within about 0.03 eV of the lowest.", "Some polarisation reaches 1 per μm at 2.32 eV, and at 2.81 eV all of them do, a spread of 0.49 eV. By axis, it is first reached at 2.32 eV across c and 2.81 eV along c.", "Up to 9 eV, the mean ε₂, smoothed, has peaks of 7.6 at 5.8 eV and 7.6 at 7.9 eV.", "The mean index rises by 0.1741 from 656 to 486 nm, for an Abbe number of 9.7, which doesn't count, since the crystal absorbs at or near those wavelengths.", "Sunlight (AM1.5G) offers 9.2 mA/cm² above the band gap of 2.28 eV, of which a film 500 nm thick on a mirror, with no reflection at its front, absorbs 8.4. With only the radiative loss of a perfect absorber with that gap, a film's efficiency would be 15.3%.", "Spin–orbit coupling, which is left out, narrows the least direct gap by 0.11 eV, and may move the onsets by as much."]}, "run_times": {"this_property": ["HSE06 single point with band energies (8 atoms, 64 k-points, bands at 1 k-point): 23 s on 16 vCPUs (Intel Xeon).", "r²SCAN single point with independent-particle optics, 2 runs (8 atoms, 128 k-points): 5 s (1 k-point for the optics, 33 empty bands) and 3.4 min (50 empty bands) on 4 vCPUs.", "Together these used 20 vCPU-minutes."]}}